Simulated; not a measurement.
{"material": "amorphous SiO₂/largely crystalline HfO₂ with an oxide layer of 50% Nb and 50% Zr, at 10.9×10¹⁴ cations/cm²", "family": "thinner and thicker dipole layers between amorphous silica and largely crystalline hafnia", "design": {"dopant": "Zr", "codopant": "Nb", "share": 50, "cations": 12}, "added_cations_1e14_per_cm2": {"Nb": 5.44, "Zr": 5.44}, "method": "Learned potentials made this structure. NEP89 quenched the two films, and PET-MAD relaxed them, and then, with every mass set to 25 u, melted the middle of the stack at 5000 K, held it at 3200 K for 4.5 ps, cooled it to 1400 K in 9 ps and then to 100 K, and relaxed it. r²SCAN at 500 eV (PAW, Γ point, dipole correction) then relaxed it for up to 12 steps, towards 0.12 eV/Å. Atoms tagged 0 stayed where the potentials put them, and those tagged 2 moved as one body. The undoped stacks' and crystalline oxides' values were calculated beforehand in the DFT code, with the same PAW files. A threshold shift is the vacuum step of a blank, which is the same stack with a layer of HfO₂, less this stack's. The blank's layer has as many cations as this one. What HSE06 adds to the blank is taken from a blank with eight. No cell was tested for whether bonds still join the silica to the hafnia.", "check_against_measurements": "At this dose the method failed its check. With La, Al and Y, mean shifts from the blank were 0.37 V off, where predicting no shift gives 0.29, though the three came out in the measured order. From the stack with no layer, which wasn't the check's zero, they were 0.20 V off. The measured values were interpolated or scaled from other doses, and the other elements and quantities are unchecked at this one. No measured shift was compared for Nb. No measured shift was compared for Zr.", "limits": "There is no silicon channel, gate metal or fixed charge, and the layer was put at the interface by hand. The potentials have no explicit long-range electrostatics. PET-MAD's energies favour large dipoles more than r²SCAN's do, so it probably exaggerates differences between layers. The slab's free faces can set its gap. The melt's height is fixed by an assumed volume for each oxide, which the added thickness mostly repeats.", "note": "This is one small glass. Its step scatters from glass to glass by 0.6 to 1.2 V, depending on the layer, so only the mean of many is a prediction. A state's shares are as the DFT code divides it among the atoms, and another division would give other shares.", "zero_of_the_shifts": "The blank only adds HfO₂ to HfO₂, which should shift nothing, yet its vacuum step lies 0.41 ± 0.05 V from that of the stack with no layer, for an unknown cause. So the zero of these shifts is unsure by about that much, and those from the blank were mostly more negative than the measured ones. This layer's mean shift is negative from the blank and positive from the stack with no layer, so the calculation doesn't show which way it moves a threshold.", "threshold_shift_of_all_cells_V": {"mean": -0.252, "standard_error": 0.07, "cells": 127, "mean_from_the_stack_with_no_layer": 0.148}, "r2SCAN": {"vacuum_step_hafnia_less_silica_eV": -1.121, "slab_gap_eV": 3.307, "highest_filled_state_shares": {"O": 0.96, "Si": 0.0, "Hf": 0.03, "Nb": 0.01, "Zr": 0.01}, "lowest_empty_state_shares": {"O": 0.31, "Si": 0.0, "Hf": 0.05, "Nb": 0.63, "Zr": 0.01}, "threshold_shift_V": -0.689, "largest_force_left_eV_per_angstrom": 0.334, "dopants": {"Nb": {"effective_coordination_number": 4.89, "oxygen_bond_angstrom": 1.948, "share_of_its_oxygens_on_Si": 0.07, "share_of_its_oxygens_on_Hf": 0.7}, "Zr": {"effective_coordination_number": 4.98, "oxygen_bond_angstrom": 2.058, "share_of_its_oxygens_on_Si": 0.22, "share_of_its_oxygens_on_Hf": 0.59}}, "Si_O_Si_bridges": 44, "oxygens_on_one_Si": 8, "O_O_bonds": 0}, "structure_from_the_learned_potentials": {"cell_angstrom": [10.5, 10.5, 31.0], "elements": "O Si Si Si O O O Si O O O Si Si O Si O Si Si Si O Si O O Si O O O Si Si O O O O O Si O O Si O O Si O O O O Si O O Si O O O O Si O Si O O O Si Si O O Si O O O O O O O O Hf O O Hf O O O O Hf O O Hf Hf O Hf O O O Hf O Hf O O O O O Hf O Hf O O O Hf O O Hf O O Hf Hf O O Hf O O O O Hf Hf O O O O Hf O Hf O O Hf O O O Hf O O O Hf O Hf O O Hf O O O O O O Nb O O O O O Nb Nb O O Zr Zr Nb O O O O O O Nb Zr Zr O Nb O Zr O O O O O O Zr", "tags": "111000111110010001101110010110011100010110000011001010110000011100100001212122111212211222111112212121112212111121222211221111222212112222221121111111111111111111111111111111111111111", "positions_angstrom": [[3.51, 3.529, 12.143], [4.285, 4.67, 11.274], [6.634, 7.058, 9.079], [1.159, 3.825, 5.942], [6.919, 7.622, 5.958], [6.469, 1.469, 6.179], [10.475, 4.395, 9.955], [10.008, 4.132, 11.45], [9.859, 0.397, 12.478], [7.731, 1.476, 11.026], [3.771, 8.993, 11.032], [8.874, 3.632, 6.267], [10.361, 4.846, 8.443], [6.804, 10.296, 13.438], [3.841, 4.795, 5.746], [1.033, 4.197, 7.529], [7.846, 0.888, 6.856], [7.324, 0.255, 9.957], [4.169, 10.276, 10.084], [4.77, 3.497, 5.347], [7.308, 5.332, 11.256], [7.938, 9.466, 10.77], [0.186, 7.362, 12.087], [8.081, 8.376, 6.842], [1.217, 0.791, 8.179], [7.756, 6.591, 12.136], [1.856, 8.238, 7.36], [5.464, 0.451, 14.15], [0.51, 10.453, 9.372], [8.982, 2.022, 6.561], [10.392, 9.069, 8.811], [5.864, 4.712, 11.632], [5.828, 7.651, 10.355], [5.387, 7.952, 12.843], [2.26, 1.358, 7.076], [3.602, 4.779, 7.345], [3.718, 9.927, 8.569], [9.324, 1.389, 11.259], [2.317, 4.683, 5.153], [0.07, 4.784, 12.784], [3.455, 1.893, 12.186], [7.567, 8.204, 8.401], [1.594, 2.268, 5.927], [10.159, 4.002, 5.316], [4.715, 6.122, 5.424], [6.066, 3.047, 6.23], [3.797, 6.235, 11.421], [5.744, 0.039, 9.988], [0.318, 7.854, 7.835], [0.245, 6.421, 8.609], [1.286, 10.205, 10.804], [8.157, 9.908, 6.3], [9.803, 0.896, 9.813], [4.162, 3.597, 8.287], [10.298, 2.577, 11.631], [4.608, 7.662, 11.456], [7.372, 3.883, 5.706], [3.384, 2.216, 7.888], [7.768, 0.681, 8.442], [3.17, 9.232, 7.193], [5.41, 7.195, 6.434], [4.067, 4.126, 9.776], [7.408, 5.77, 9.681], [1.038, 0.126, 12.376], [5.585, 6.609, 7.949], [2.811, 0.039, 6.3], [3.622, 1.169, 10.731], [9.612, 7.793, 6.714], [8.996, 4.578, 7.59], [4.389, 8.449, 6.502], [5.712, 3.369, 7.802], [0.008, 6.285, 15.021], [4.291, 0.079, 25.418], [9.529, 5.196, 21.907], [5.763, 0.08, 24.033], [3.234, 0.256, 21.773], [2.998, 8.837, 25.79], [8.283, 7.078, 23.839], [6.234, 1.208, 15.37], [7.33, 6.879, 20.004], [8.784, 7.234, 18.451], [8.286, 3.579, 23.84], [2.161, 8.732, 22.195], [4.291, 3.58, 25.421], [6.875, 5.332, 24.324], [7.23, 8.814, 21.994], [9.398, 4.303, 14.337], [5.758, 7.081, 24.031], [0.192, 1.829, 25.841], [0.191, 8.831, 25.843], [6.245, 8.966, 19.999], [5.472, 1.374, 18.658], [5.842, 1.867, 20.558], [1.875, 0.102, 20.315], [1.875, 5.39, 22.219], [3.038, 0.08, 23.832], [5.439, 8.828, 25.846], [4.664, 3.64, 20.061], [9.543, 3.579, 25.421], [1.836, 1.891, 22.192], [1.624, 5.334, 24.319], [9.717, 3.378, 20.019], [5.13, 8.682, 18.438], [3.205, 8.357, 16.643], [1.628, 1.832, 24.318], [0.507, 7.083, 24.028], [2.273, 7.851, 19.936], [6.878, 1.83, 24.326], [9.907, 7.376, 20.162], [4.332, 1.99, 21.933], [0.613, 1.798, 20.38], [8.575, 7.055, 21.756], [5.763, 3.581, 24.034], [7.13, 3.66, 20.39], [1.627, 8.832, 24.316], [0.512, 0.081, 24.027], [0.19, 5.331, 25.843], [5.436, 5.331, 25.847], [7.451, 7.113, 16.851], [3.158, 3.669, 21.634], [9.541, 7.08, 25.42], [8.289, 0.074, 23.84], [7.094, 5.438, 22.178], [2.015, 1.374, 12.738], [0.021, 1.541, 18.336], [8.545, 0.098, 21.793], [3.036, 3.582, 23.836], [9.546, 0.078, 25.42], [8.249, 5.332, 25.794], [8.252, 1.832, 25.795], [0.683, 8.901, 20.692], [2.996, 5.336, 25.79], [4.942, 10.295, 20.881], [7.151, 1.8, 22.23], [6.876, 8.83, 24.324], [3.031, 7.089, 23.834], [0.51, 3.582, 24.028], [2.999, 1.833, 25.789], [4.288, 7.082, 25.419], [5.44, 1.83, 25.846], [5.744, 5.409, 20.49], [9.286, 5.372, 17.868], [8.249, 8.829, 25.797], [3.107, 4.232, 18.458], [8.97, 10.464, 16.288], [7.969, 2.117, 17.764], [1.17, 9.58, 13.572], [4.669, 1.447, 13.164], [7.93, 9.042, 18.612], [4.411, 5.322, 22.065], [0.619, 5.802, 16.882], [7.693, 5.304, 14.61], [1.076, 4.238, 18.051], [2.193, 3.003, 19.937], [7.376, 0.393, 20.117], [0.118, 7.487, 17.527], [6.577, 5.788, 16.019], [3.055, 6.802, 21.579], [4.969, 6.541, 15.323], [6.66, 4.205, 16.925], [8.781, 0.36, 18.283], [9.617, 3.36, 17.96], [8.584, 3.638, 21.676], [9.801, 8.866, 22.188], [10.295, 3.954, 16.018], [9.653, 1.883, 21.916], [4.025, 3.18, 17.06], [8.977, 8.764, 13.818], [4.799, 7.407, 20.749], [0.327, 7.806, 13.722], [7.448, 8.494, 12.431], [5.811, 2.351, 17.062], [4.448, 9.812, 14.638], [3.814, 8.035, 14.997], [4.964, 5.762, 18.461], [8.537, 0.445, 14.502], [9.882, 10.431, 20.142], [2.969, 5.595, 20.025], [2.506, 5.96, 17.202], [2.346, 7.409, 14.11], [8.385, 4.183, 11.551], [8.85, 2.366, 14.246], [3.702, 7.356, 18.492]]}, "structure_after_r2SCAN": {"cell_angstrom": [10.5, 10.5, 31.0], "elements": "O Si Si Si O O O Si O O O Si Si O Si O Si Si Si O Si O O Si O O O Si Si O O O O O Si O O Si O O Si O O O O Si O O Si O O O O Si O Si O O O Si Si O O Si O O O O O O O O Hf O O Hf O O O O Hf O O Hf Hf O Hf O O O Hf O Hf O O O O O Hf O Hf O O O Hf O O Hf O O Hf Hf O O Hf O O O O Hf Hf O O O O Hf O Hf O O Hf O O O Hf O O O Hf O Hf O O Hf O O O O O O Nb O O O O O Nb Nb O O Zr Zr Nb O O O O O O Nb Zr Zr O Nb O Zr O O O O O O Zr", "tags": "111000111110010001101110010110011100010110000011001010110000011100100001212122111212211222111112212121112212111121222211221111222212112222221121111111111111111111111111111111111111111", "positions_angstrom": [[3.518, 3.527, 12.146], [4.272, 4.668, 11.265], [6.634, 7.058, 9.08], [1.159, 3.825, 5.942], [6.919, 7.622, 5.958], [6.469, 1.469, 6.179], [10.486, 4.39, 9.949], [9.96, 4.114, 11.424], [9.916, 0.4, 12.473], [7.755, 1.43, 11.043], [3.794, 8.989, 11.033], [8.874, 3.632, 6.267], [10.361, 4.846, 8.443], [6.86, 10.249, 13.356], [3.841, 4.795, 5.746], [1.033, 4.197, 7.529], [7.846, 0.888, 6.856], [7.359, 0.216, 9.962], [4.199, 10.264, 10.079], [4.77, 3.497, 5.347], [7.302, 5.292, 11.225], [7.975, 9.42, 10.764], [0.331, 7.368, 12.022], [8.081, 8.376, 6.842], [1.217, 0.791, 8.179], [7.789, 6.494, 12.166], [1.856, 8.238, 7.36], [5.57, 0.46, 14.093], [0.522, 10.448, 9.369], [8.982, 2.022, 6.561], [10.392, 9.069, 8.811], [5.849, 4.703, 11.594], [5.847, 7.629, 10.378], [5.379, 7.913, 12.863], [2.26, 1.358, 7.076], [3.602, 4.779, 7.345], [3.718, 9.927, 8.569], [9.35, 1.384, 11.258], [2.317, 4.683, 5.153], [-0.089, 4.831, 12.757], [3.516, 1.892, 12.178], [7.567, 8.204, 8.401], [1.594, 2.268, 5.927], [10.159, 4.002, 5.316], [4.715, 6.122, 5.424], [6.066, 3.047, 6.23], [3.783, 6.231, 11.402], [5.778, -0.013, 9.974], [0.318, 7.854, 7.835], [0.245, 6.421, 8.609], [1.321, 10.213, 10.787], [8.157, 9.908, 6.3], [9.81, 0.88, 9.811], [4.162, 3.597, 8.287], [10.331, 2.575, 11.614], [4.61, 7.647, 11.468], [7.372, 3.883, 5.706], [3.384, 2.216, 7.888], [7.768, 0.681, 8.442], [3.17, 9.232, 7.193], [5.41, 7.195, 6.434], [4.044, 4.12, 9.771], [7.418, 5.775, 9.664], [1.094, 0.124, 12.363], [5.585, 6.609, 7.949], [2.811, 0.039, 6.3], [3.681, 1.172, 10.72], [9.612, 7.793, 6.714], [8.996, 4.578, 7.59], [4.389, 8.449, 6.502], [5.712, 3.369, 7.802], [0.061, 6.269, 14.943], [4.679, 0.148, 25.28], [9.898, 5.273, 21.792], [6.152, 0.149, 23.895], [3.592, 0.322, 21.64], [3.387, 8.905, 25.652], [8.672, 7.147, 23.7], [6.436, 1.198, 15.272], [7.67, 6.917, 19.885], [9.122, 7.292, 18.335], [8.675, 3.648, 23.702], [2.563, 8.803, 22.062], [4.68, 3.648, 25.282], [7.264, 5.401, 24.186], [7.607, 8.88, 21.849], [9.241, 4.36, 14.326], [6.147, 7.149, 23.892], [0.58, 1.898, 25.703], [0.58, 8.9, 25.705], [6.563, 9.014, 19.872], [5.709, 1.434, 18.537], [6.199, 1.929, 20.42], [2.223, 0.166, 20.191], [2.276, 5.476, 22.024], [3.426, 0.149, 23.694], [5.827, 8.897, 25.708], [5.031, 3.69, 19.913], [9.931, 3.648, 25.283], [2.208, 1.964, 22.047], [2.013, 5.403, 24.181], [10.074, 3.455, 19.923], [5.384, 8.756, 18.352], [3.287, 8.476, 16.609], [2.017, 1.9, 24.179], [0.896, 7.152, 23.89], [2.605, 7.862, 19.827], [7.267, 1.898, 24.188], [10.241, 7.478, 20.039], [4.702, 2.051, 21.797], [0.947, 1.866, 20.254], [8.929, 7.118, 21.621], [6.151, 3.649, 23.896], [7.496, 3.714, 20.25], [2.016, 8.901, 24.178], [0.9, 0.15, 23.889], [0.578, 5.4, 25.705], [5.825, 5.4, 25.708], [7.781, 7.035, 16.779], [3.539, 3.718, 21.493], [9.929, 7.149, 25.282], [8.678, 0.142, 23.702], [7.455, 5.475, 22.031], [2.086, 1.355, 12.733], [0.284, 1.622, 18.239], [8.893, 0.162, 21.65], [3.424, 3.651, 23.698], [9.934, 0.146, 25.282], [8.638, 5.401, 25.656], [8.64, 1.901, 25.657], [1.038, 8.963, 20.593], [3.384, 5.405, 25.652], [5.304, 10.356, 20.776], [7.521, 1.859, 22.088], [7.265, 8.899, 24.186], [3.42, 7.158, 23.696], [0.899, 3.651, 23.89], [3.388, 1.902, 25.651], [4.676, 7.151, 25.281], [5.828, 1.898, 25.708], [6.088, 5.448, 20.345], [9.756, 5.428, 17.994], [8.638, 8.898, 25.658], [3.326, 4.275, 18.274], [9.234, 10.454, 16.143], [8.242, 2.006, 17.646], [1.228, 9.574, 13.55], [4.766, 1.476, 13.128], [8.215, 9.064, 18.49], [4.782, 5.36, 21.931], [0.812, 5.79, 16.743], [7.469, 5.131, 14.772], [1.369, 4.104, 17.724], [2.503, 3.112, 19.808], [7.717, 0.449, 19.969], [0.381, 7.54, 17.317], [6.586, 5.761, 16.375], [3.459, 6.888, 21.454], [5.103, 6.704, 15.489], [7.2, 4.185, 17.244], [9.131, 0.335, 18.15], [9.777, 3.383, 17.864], [8.943, 3.717, 21.549], [10.189, 8.93, 22.095], [10.24, 4.023, 15.956], [10.02, 1.933, 21.798], [4.488, 3.457, 16.879], [9.03, 8.707, 13.734], [5.194, 7.472, 20.708], [0.406, 7.793, 13.662], [7.484, 8.424, 12.417], [6.171, 2.412, 16.984], [4.528, 9.866, 14.613], [3.914, 8.071, 14.967], [5.434, 5.924, 18.168], [8.6, 0.461, 14.424], [10.23, 10.462, 20.02], [3.518, 5.682, 19.782], [2.721, 5.995, 17.124], [2.43, 7.406, 14.113], [8.333, 4.086, 11.432], [8.863, 2.391, 14.179], [3.96, 7.426, 18.296]]}, "run_times": ["melt and quench of 2 cells with the learned potential PET-MAD, 64 runs (183 atoms): 2,606 to 5,944 s each on 4 vCPUs (AMD EPYC, Intel Xeon).", "r²SCAN relaxation, 127 runs (183 atoms): 111 to 763 s each on 16 vCPUs (AMD EPYC, Intel Xeon).", "HSE06 single point, 4 runs (183 atoms): 611 to 882 s each on 16 vCPUs (AMD EPYC, Intel Xeon)."]}